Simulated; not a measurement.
{"formula": "Rb3BaBi(P2O7)2", "space_group": "P2_1", "property": "orbital make-up of the electronic states", "method": {"name": "r²SCAN, with Löwdin's projections of the states", "program": "our DFT code", "known_error": "In our tests on 61 crystals, our DFT code and VASP agreed within 0.05 eV on a centre and 1 point on a share nine times in ten, but another choice of orbitals often changes a share by 10 to 60% of itself, and typically moves a centre by 0.1 eV, or by 0.3 for an early metal's d and 0.7 for a metal's p."}, "notes": ["Our DFT code projects the states on free atoms' orbitals, made orthogonal by Löwdin's method, and our own script averages over energy, so counts and shares are approximate.", "A shell's centre is the mean energy of the middle 80% of its filled states, over all its element's atoms, and its marks are the means around their 10% and 90% points. Its count includes its share of the bonds, so a formally empty shell has one too.", "What a shell has below the lowest energy that is counted, as in the 2s bands of N, O and F, is left out, so its count can be short.", "Energies are from the valence-band top, and states are counted down to −12 eV, or −17 for Rb 4p, Ba 5p and Bi 6s. A shell may have gaps between its marks, so its centre is a mean and needn't be a level. Weight in a distant band can pull a mark far out, and the centre too.", "The shares of the highest filled and the lowest empty state are means over any states that are degenerate with them. Those within 0.3 eV can differ, since a flatter band nearby can outweigh that state.", "The rest of the states lies in shells that aren't named, such as most elements' outer s, or in no orbital, as between the atoms. Most metals' empty p shells aren't projected on, so their neighbours' counts and shares take in part of that weight.", "The empty d shell of Ba is projected on for the shares, and not for the counts.", "The d shell of Ba is wide enough to take in part of the neighbours' states, so its weight in the filled states can be too high.", "These states are calculated without spin–orbit coupling, which would split Ba 5p, Bi 6p and Rb 4p.", "The remaining notes are on the crystal's structure and ground state.", "With spin–orbit coupling a gap in r²SCAN is usually too narrow, so it needn't be nearer the real one than the gap without."], "caution": "The crystal's structure or ground state is in some doubt; see the notes after the results.", "structure": {"cell": {"a": 8.928, "b": 9.922, "c": 9.114, "beta": 106.67}, "sites": [["Rb", "2a", 0.0164, 0, 0.2389], ["Rb", "2a", 0.1852, 0.052, 0.7967], ["Rb", "2a", 0.3219, 0.661, 0.1907], ["Ba", "2a", 0.2552, 0.3268, 0.4782], ["Bi", "2a", 0.5014, 0.6379, 0.7731], ["P", "2a", 0.1265, 0.3092, 0.0889], ["P", "2a", 0.178, 0.7068, 0.5615], ["P", "2a", 0.368, 0.3694, 0.9334], ["P", "2a", 0.3807, 0.93, 0.5228], ["O", "2a", -0.0037, 0.7608, 0.0506], ["O", "2a", 0.0036, 0.6903, 0.5092], ["O", "2a", 0.0765, 0.4019, 0.1972], ["O", "2a", 0.2106, 0.8585, 0.507], ["O", "2a", 0.2285, 0.193, 0.1785], ["O", "2a", 0.2466, 0.7062, 0.7381], ["O", "2a", 0.248, 0.4073, 0.0293], ["O", "2a", 0.2721, 0.6087, 0.4948], ["O", "2a", 0.2743, 0.3526, 0.7686], ["O", "2a", 0.3578, 0.0752, 0.5603], ["O", "2a", 0.4175, 0.9098, 0.3714], ["O", "2a", 0.4497, 0.2386, 0.0016], ["O", "2a", 0.484, 0.4855, 0.9608], ["O", "2a", 0.4999, 0.3553, 0.3468]], "relaxed_in": "r²SCAN", "starting_structure": "a measured one from the Crystallography Open Database"}, "values": {"filled_shells": {"Rb 4p": {"electrons_per_atom": 6.0, "centre_eV": -8.55, "lower_mark_eV": -8.7, "upper_mark_eV": -8.4}, "Ba 5p": {"electrons_per_atom": 5.9, "centre_eV": -10.07, "lower_mark_eV": -10.3, "upper_mark_eV": -8.1}, "Bi 6s": {"electrons_per_atom": 1.8, "centre_eV": -7.76, "lower_mark_eV": -10.2, "upper_mark_eV": -0.7}, "Bi 6p": {"electrons_per_atom": 1.2, "centre_eV": -4.2, "lower_mark_eV": -6.6, "upper_mark_eV": -1.3}, "P 3p": {"electrons_per_atom": 1.1, "centre_eV": -4.91, "lower_mark_eV": -8.8, "upper_mark_eV": -2.2}, "O 2p": {"electrons_per_atom": 5.1, "centre_eV": -2.54, "lower_mark_eV": -6.3, "upper_mark_eV": -0.5}}, "shares_within_0.3_eV_of_the_valence_band_top_percent": {"O 2p": 93, "Bi 6s": 4, "Ba 5d": 1, "the rest": 2}, "shares_within_0.3_eV_of_the_conduction_band_bottom_percent": {"Bi 6p": 58, "O 2p": 13, "Ba 5d": 3, "P 3p": 3, "Bi 6s": 1, "the rest": 23}, "shares_of_the_highest_filled_state_percent": {"O 2p": 90, "Bi 6s": 7, "Bi 6p": 1, "the rest": 2}, "shares_of_the_lowest_empty_state_percent": {"Bi 6p": 46, "O 2p": 11, "Ba 5d": 2, "P 3p": 2, "the rest": 38}}, "ground_state": {"method": "r²SCAN", "program": "our DFT code", "energy_above_hull_meV_per_atom": 0, "magnetic_order": "none"}, "notes_on_the_results": {"notes": ["The highest energy at which Rb 4p holds most of the states is −8.35 eV, and the next band begins 1.50 eV above that. The highest energy at which Ba 5p holds most of the states is −9.95 eV, with no empty range between that and the next filled states.", "The remaining notes are on the crystal's structure and ground state.", "The ground state's band edges weren't searched for again with spin–orbit coupling, so its gap with that may be too wide.", "Without spin–orbit coupling, a wide gap in r²SCAN of an oxide of Bi is typically within about 10% of the measured edge of absorption."]}, "run_times": {"this_property": ["Our DFT code, r²SCAN single point with density of states, 2 runs (46 atoms, 3×3×3 k-mesh, 294-point k-mesh for the density of states): 6.6 to 7.5 min each on 16 vCPUs (AMD EPYC).", "Of these, the runs added for the analysis of the shells (methods run: r²SCAN) used 2.0 vCPU-hours.", "Of these, the runs added for the analysis of the band edges (methods run: r²SCAN) used 1.8 vCPU-hours.", "A calculation may also rest on runs that weren't added for it."]}}